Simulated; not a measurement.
{"formula": "BiFe(BO3)2", "space_group": "R-3", "property": "effective masses", "method": {"name": "r²SCAN+U without spin–orbit coupling or phonons, as the bare bands' conductivity masses, averaged over each edge's carriers at 300 K", "program": "The DFT code and BoltzTraP2 26.3.1"}, "notes": ["A carrier's mass is the harmonic mean over directions.", "The distance to the next band is the least at one k-point, among the states within 0.1 eV of the edge.", "The masses are averaged over magnetic domains.", "Spin–orbit coupling on its heavy atoms can change the masses markedly.", "The moments are held in their order, which a real crystal may have lost at 300 K. Another order, even of nearly the same energy, can halve or double a heavy mass.", "These masses can depend strongly on the U, and with the same U two codes differed by a quarter in one of our tests. Real carriers in such a crystal may hop as small polarons, which are left out.", "The remaining notes are on the crystal's structure and ground state.", "In our tests on oxides, the gap in r²SCAN with a U missed measured ones by 0.5 eV on average, and was about as often too wide as too narrow.", "r²SCAN+U can choose the wrong magnetic order, or give one to a crystal that really has none."], "caution": "Some of these results are doubtful; see the notes after them.", "structure": {"cell": {"a": 4.875, "c": 15.823}, "sites": [["Bi", "3a", 0, 0, 0], ["Fe", "3b", 0, 0, 0.5], ["B", "6c", 0, 0, 0.2399], ["O", "18f", 0.0331, 0.4069, 0.9089]], "relaxed_in": "r²SCAN+U (U = 2.5 eV on Fe)", "starting_structure": "a calculated one, made by putting other elements into a structure from the Materials Project or the Crystallography Open Database and relaxing it with the learned potential PET-OMat"}, "values": {"electron_mass_mₑ": 20, "electron_masses_by_direction_mₑ": {"in the ab plane": 22, "along c": 18}, "electron_density_of_states_mass_mₑ": 22, "effective_density_of_conduction_states_at_300_K_per_cm3": 2.7e+21, "distance_to_the_next_conduction_band_of_its_spin_eV": 0.0, "hole_mass_mₑ": 1.8, "hole_masses_by_direction_mₑ": {"in the ab plane": 1.7, "along c": 2.1}, "hole_density_of_states_mass_mₑ": 2.1, "effective_density_of_valence_states_at_300_K_per_cm3": 7.4e+19, "distance_to_the_next_valence_band_of_its_spin_eV": 0.19}, "ground_state": {"method": "r²SCAN+U", "program": "dft", "energy_above_hull_meV_per_atom": 11, "magnetic_order": "antiferromagnetic"}, "notes_on_the_results": {"notes": ["The magnetic cell is twice as large as the crystal's primitive cell. That folds the bands, so the next band can be the same one, brought from another wavevector."], "on_the_method": {"known_error": "We have no test on magnets or on bands as narrow as its electrons', whose masses depend strongly on the functional and the U, and whose real carriers often hop as small polarons."}}, "run_times": {"this_property": ["r²SCAN+U single point with band energies, 5 runs (20 atoms, 256 k-points, spin-polarised): from 36 s (bands at 141 k-points) to 53 s (bands at 320 k-points) on 16 vCPUs (AMD EPYC), summing to 3.7 min.", "BoltzTraP2, band interpolation and Boltzmann transport (20 atoms, 10 bands, 671 irreducible k-points): 17 s on 4 vCPUs (AMD EPYC).", "Together these used 61 vCPU-minutes."]}}